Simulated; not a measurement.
{"formula": "CsLiSO4", "space_group": "P2_1/c", "property": "relaxed structure and formation energy", "method": {"name": "r²SCAN", "program": "dft", "known_error": "On oxides and halides in our tests, it missed measured formation enthalpies by 0.07 eV per atom and volumes by 1% on average. Its competing phases and elements may have used one too. Put on one zero, their energies agreed within 0.13 meV per atom in nine of ten, but about one magnetic run in fifty ended in another state."}, "notes": ["The hull is built from a list of measured and predicted phases of these elements, in the same method. Most of those were relaxed by a learned potential and then loosely by DFT, which in a few left the potential's cell as it was.", "A label such as O1 counts that element's sites, in the structure's order.", "The formation energy is relative to bcc Cs, bcc Li, orthorhombic S₈ and O₂ molecules.", "The gap in r²SCAN is typically 20 to 30% too narrow, by our tests."], "structure": {"cell": {"a": 5.44, "b": 8.904, "c": 10.833, "beta": 119.86}, "sites": [["Cs", "4e", 0.0358, -0.0012, 0.2801], ["Li", "4e", 0.3381, 0.6781, 0.5846], ["S", "4e", 0.3271, 0.2013, 0.0815], ["O", "4e", 0.0362, 0.2532, 0.9788], ["O", "4e", 0.3359, 0.0358, 0.0862], ["O", "4e", 0.4087, 0.2392, 0.7243], ["O", "4e", 0.4742, 0.7415, 0.964]], "relaxed_in": "r²SCAN", "before_relaxation": {"source": "a calculated one from the Materials Project", "space_group": "P2_1/c", "cell": {"a": 5.499, "b": 9.16, "c": 10.948, "beta": 119.89}, "sites": [["Cs", "4e", 0.042, 0.0005, 0.2845], ["Li", "4e", 0.3396, 0.6747, 0.5859], ["S", "4e", 0.329, 0.1999, 0.0828], ["O", "4e", 0.0403, 0.2458, 0.9731], ["O", "4e", 0.3452, 0.0382, 0.0944], ["O", "4e", 0.3939, 0.2358, 0.7209], ["O", "4e", 0.465, 0.7454, 0.958]]}}, "values": {"formation_energy_eV_per_atom": -2.06, "energy_above_hull_meV_per_atom": 0, "cohesive_energy_eV_per_atom": 4.43, "band_gap_eV": 6.19, "gap_is_direct": false, "least_direct_gap_eV": 6.22, "density_g_per_cm3": 3.44, "volume_Å3_per_atom": 16.25, "magnetic_order": "none", "dimensions_of_bonding": 3, "is_polar": false, "nearest_neighbours_Å": {"S–O": 1.47, "Li–O": 1.9, "Cs–O": 3.08}, "neighbours": {"Cs": "11 O at 3.08 to 3.57 Å [1 more O at 3.71 Å]", "Li": "4 O at 1.90 to 1.93 Å [LiO₄ tetrahedron, angles 106 to 113°]", "S": "4 O (1 at 1.47 and 3 at 1.48 Å)", "O1 and O4": "1 S at 1.48 Å, 1 Li at 1.92 to 1.93 Å and 3 Cs (1 at 3.08 and 2 at 3.46 to 3.57 Å)", "O2": "1 S at 1.47 Å, 1 Li at 1.90 Å and 3 Cs (1 at 3.26, 1 at 3.32 and 1 at 3.45 Å)", "O3": "1 S at 1.48 Å, 1 Li at 1.91 Å and 2 Cs at 3.20 and 3.34 Å"}, "shortest_distances_of_other_pairs_Å": {"Cs–Li": 3.62, "Cs–S": 3.71}, "lowest_mixture_of_other_formulas": [{"formula": "Cs2SO4", "space_group": "Pnma", "share_of_atoms": 0.5, "formation_energy_eV_per_atom": -2.043, "structure_is_from": "the Materials Project"}, {"formula": "Li2SO4", "space_group": "P2_1/c", "share_of_atoms": 0.5, "formation_energy_eV_per_atom": -2.043, "structure_is_from": "the Materials Project"}], "energy_above_that_mixture_meV_per_atom": -17}, "measured": ["Measured on CsLiSO4 (Pnma): volume 16.19 Å³/atom (diffraction).", "Measured on CsLiSO4 (Pnma): volume 16.25 Å³/atom (diffraction)."], "notes_on_the_results": {"notes": ["DFT reaches this structure both by itself and after a learned potential has taken the relaxation's first steps. No distortion of lower symmetry was looked for, except any that an order of spins or orbitals brings, so the crystal may be unstable against one.", "Through its 4 O, Li shares corners with 4 S. Through its 4 O, S shares corners with 4 Li. That count leaves out Cs.", "Another structure of this formula, a measured one (COD 1530212) in space group Pnma, lies 1 meV per atom above the crystal, which counts as a tie, and has nearly the same volume.", "The relaxed crystal is itself among the listed phases, one from the Materials Project, and the Materials Project or the COD lists a sample in its space group.", "No moments survive from a start with parallel spins.", "The band gap is indirect, from the zone-boundary point k = (0.5, 0, 0) to Γ. The least direct gap lies at Γ. Here k is in the reciprocal axes of the conventional cell."]}, "run_times": {"relaxation_and_ground_state": ["The learned potential PET-MAD, first guess at the structure, which DFT may not use (28 atoms): 16 s on 4 vCPUs (AMD EPYC).", "r²SCAN single point, 3 runs (28 atoms): from 10 s (24 k-points, spin-polarised) to 16 s (90 k-points) on 16 vCPUs (AMD EPYC), summing to 38 s.", "r²SCAN relaxation, 2 runs (28 atoms): 12 s (16 k-points, 5 steps) and 15 s (24 k-points, 6 steps) on 16 vCPUs (AMD EPYC).", "r²SCAN single point with band energies, 2 runs (28 atoms, 24 k-points): 9 s (bands at 10 k-points) and 14 s (bands at 47 k-points) on 16 vCPUs (AMD EPYC).", "Together these used 25 vCPU-minutes."]}}